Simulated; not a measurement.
{"formula": "KFeS2", "space_group": "C2/c", "property": "altermagnetism and spin splitting", "method": {"name": "r²SCAN", "program": "dft", "known_error": "Its classing of a given order agreed with a second analysis for all 137 antiferromagnets in our tests, so it is as sure as the calculated order and structure."}, "notes": ["The remaining notes are on the crystal's structure and ground state.", "r²SCAN can choose the wrong magnetic order, or give one to a crystal that really has none."], "caution": "The crystal's structure or ground state is in some doubt; see the notes after the results.", "values": {"is_altermagnet": false, "largest_spin_moment_within_a_sphere_μB": 3.24}, "measured": ["Measured: ordered moment 2.43 μB (powder, for Fe, neutron diffraction).", "Measured: ordered moment 2.43 μB (for Fe, moment 13 deg from chain axis)."], "structure": {"cell": {"a": 7.086, "b": 11.338, "c": 5.42, "beta": 113.23}, "sites": [["K", "4e", 0, 0.1423, 0.25], ["Fe", "4e", 0, 0.5036, 0.25], ["S", "8f", 0.1949, 0.3911, 0.1067]], "relaxed_in": "r²SCAN", "starting_structure": "a measured one from the Crystallography Open Database"}, "ground_state": {"method": "r²SCAN", "program": "dft", "energy_above_hull_meV_per_atom": 0, "magnetic_order": "antiferromagnetic"}, "notes_on_the_results": {"notes": ["In the calculated order, spins are opposed in all of the Fe–Fe pairs at 2.71 Å. The real crystal's pattern can be another.", "It isn't an altermagnet, since an inversion takes one spin's atoms to the other's, which makes the two spins' bands the same at every k-point. None of the orders that were searched is one.", "The remaining notes are on the crystal's structure and ground state.", "Without a U, the gap in r²SCAN of a compound with moments on an open d shell can be several times too narrow."]}}